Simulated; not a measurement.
{"formula": "LiSrAl3N4", "space_group": "P-1", "property": "an insulator's quasiparticle gap, as photoemission measures it", "method": {"name": "G₀W₀, starting from the crystal as relaxed in r²SCAN", "program": "dft", "settings": {"start": "HSE06"}, "as_run": ["G₀W₀ from HSE06, by the DFT code, on the structure that r²SCAN relaxed in the DFT code, with the screening's full dependence on frequency and without spin–orbit coupling or phonons."], "by_quantity": ["band gap, least direct gap: G₀W₀ from HSE06"], "in_general": "One step of many-body perturbation theory corrects a starting functional's band edges for screened exchange and correlation. Excitons, phonons and spin–orbit coupling, which usually lower absorption edges, are left out. Started from r²SCAN it averaged 0.1 eV above 24 simple solids' measured gaps, and started from HSE06 0.3, scattering by 0.2. From r²SCAN, shallow filled d levels left gaps too narrow, by 1.4 eV in CuCl and 0.5 in ZnO, probably partly because our basis is incomplete. The DFT code calculates the quasiparticle levels. Our own scripts extrapolate them in plane waves and k-points, interpolate the corrections onto the crystal's denser bands, and for heavy atoms may estimate spin–orbit coupling from its effect in r²SCAN."}, "notes": ["G₀W₀ from HSE06, by the DFT code, on the structure that r²SCAN relaxed in the DFT code, with the screening's full dependence on frequency and without spin–orbit coupling or phonons."], "caution": "Some of these results are doubtful; see the notes after them.", "values": {"band_gap_by_G₀W₀_from_HSE06_in_eV": 5.08, "least_direct_gap_by_G₀W₀_from_HSE06_in_eV": 5.43, "excess_of_the_least_direct_gap_over_the_band_gap_by_G₀W₀_from_HSE06_in_eV": 0.34}, "structure": {"cell": {"a": 5.838, "b": 7.473, "c": 9.917, "alpha": 83.63, "beta": 76.83, "gamma": 79.59}, "sites": [["Li", "2i", 0.0313, 0.1738, 0.3881], ["Li", "2i", 0.2897, 0.3203, 0.8552], ["Sr", "2i", 0.4762, 0.1159, 0.1283], ["Sr", "2i", 0.4957, 0.366, 0.3727], ["Al", "2i", 0.031, 0.939, 0.1244], ["Al", "2i", 0.0524, 0.4543, 0.6232], ["Al", "2i", 0.0635, 0.7035, 0.8669], ["Al", "2i", 0.3216, 0.057, 0.6003], ["Al", "2i", 0.325, 0.5597, 0.1019], ["Al", "2i", 0.3318, 0.7915, 0.3525], ["N", "2i", 0.1144, 0.4171, 0.2202], ["N", "2i", 0.1263, 0.145, 0.9957], ["N", "2i", 0.1507, 0.6324, 0.4716], ["N", "2i", 0.1589, 0.9093, 0.7387], ["N", "2i", 0.3018, 0.7908, 0.1674], ["N", "2i", 0.331, 0.2952, 0.6438], ["N", "2i", 0.3373, 0.0228, 0.4117], ["N", "2i", 0.3488, 0.5686, 0.9075]], "relaxed_in": "r²SCAN", "starting_structure": "a calculated one from the Materials Project"}, "notes_on_the_results": {"notes": ["Band gap by G₀W₀: 5.08 eV, indirect, from a point near k = (0.13, 0.33, 0.5) to the zone-boundary point k = (0.5, 0.5, 0.5). The least direct gap is 5.43 eV, at a point near k = (0.24, 0.41, 0.56). Here k is in the reciprocal axes of the conventional cell.", "In HSE06, G₀W₀'s two edge states lie 4.10 eV apart. With bare exact exchange in place of HSE06's exchange and correlation they would lie 11.2 eV apart, so screening takes back 6.1 eV. The quasiparticles' weights Z are 0.80 at the top and 0.85 at the bottom.", "Convergence: 16 k-points, with the screening and the empty bands cut off at 100 eV, give an unconverged 4.58 eV. Extrapolating the mesh, from 8 and 16 points, changes that by 0.00 eV. Extrapolating the basis, by runs with harder PAW files and cutoffs of up to 260 eV on a coarser mesh, from r²SCAN, and by a remainder that is fitted to higher cutoffs in small cells, changes it by +0.50 eV. An edge lies between the mesh's points, where the correction is interpolated. The numerical error is about ±0.09 eV, mostly from the basis.", "Spin–orbit coupling changes r²SCAN's gap by under 0.02 eV."], "on_the_method": {"caveats": ["An edge lies between the mesh's points, where the correction is interpolated. The numerical error is about ±0.09 eV, mostly from the basis."], "uncertainty_of_the_calculation": {"band gap": "0.09 eV"}}}, "run_times": {"this_calculation": ["G₀W₀@HSE06 quasiparticle energies with their ground state (36 atoms, 8 k-points, 1,022 bands, 100 eV screening cutoff): 66 s on 16 vCPUs (Intel Xeon).", "G₀W₀@HSE06 quasiparticle energies with their ground state (36 atoms, 16 k-points, 1,022 bands, 100 eV screening cutoff): 73 s on 60 vCPUs (AMD EPYC).", "G₀W₀@r²SCAN quasiparticle energies with their ground state, 2 runs (36 atoms, 2 k-points): 34 s (1,022 bands, 100 eV screening cutoff) and 67 s (1,142 bands, 105 eV screening cutoff) on 4 vCPUs (Intel Xeon).", "G₀W₀@r²SCAN quasiparticle energies with their ground state (36 atoms, 2 k-points, 2,121 bands, 165 eV screening cutoff): 50 s on 16 vCPUs (Intel Xeon).", "G₀W₀@r²SCAN quasiparticle energies with their ground state (36 atoms, 2 k-points, 4,066 bands, 260 eV screening cutoff): 2.0 min on 60 vCPUs (AMD EPYC).", "r²SCAN single point with band energies, 2 runs (36 atoms, 30 k-points): 10 s (bands at 3 k-points) and 30 s (bands at 8 k-points) on 16 vCPUs.", "r²SCAN+SOC single point with band energies (36 atoms, 30 k-points, with a search for the band edges over many further k-points): 70 s on 16 vCPUs (Intel Xeon).", "Together these used 4.3 vCPU-hours."]}}